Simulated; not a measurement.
{"formula": "HfTiCAs", "space_group": "P-6m2", "property": "Bader charges", "method": {"name": "r²SCAN, with Bader's analysis of the density", "program": "our DFT code", "known_error": "In our tests on over 100 crystals, our DFT code's and VASP's mean charges of an element differed by 0.01 e in the median, and by about 0.3 e at most, in perchlorates, where our DFT code's match a calculation with all the electrons."}, "notes": ["Sites are numbered by element in the order of the structure's list, and are given only where an element's atoms differ by 0.05 e or more.", "A Bader charge is not an oxidation state: in a salt it's usually smaller, and in an alloy it also counts how the atoms share the space.", "Our own script averages the atoms' charges, and gives any maximum of the density on a bond between two like atoms of a non-metal or metalloid to those atoms.", "Electrons between the atoms, as in an electride, count as an atom's unless the density has a maximum there.", "The values leave out spin–orbit coupling."], "values": {"mean_charges_e": {"Hf": 1.83, "Ti": 1.62, "C": -2.11, "As": -1.34}, "charges_of_unlike_sites_e": {"As1": -1.27, "As2": -1.4}, "mean_basin_volumes_Å3": {"Hf": 12.3, "Ti": 9.3, "C": 14.6, "As": 22.2}}, "structure": {"cell": {"a": 3.345, "c": 12.053}, "sites": [["Hf", "2g", 0, 0, 0.3417], ["Ti", "2h", "1/3", "2/3", 0.1452], ["C", "2i", "2/3", "1/3", 0.24], ["As", "1a", 0, 0, 0], ["As", "1d", "1/3", "2/3", 0.5]], "relaxed_in": "r²SCAN", "starting_structure": "a calculated one from the Open Quantum Materials Database"}, "ground_state": {"method": "r²SCAN", "program": "our DFT code", "energy_above_hull_meV_per_atom": 48, "magnetic_order": "none"}, "run_times": {"this_property": ["Our DFT code, r²SCAN single point with Bader charges (8 atoms, 900 k-points): 61 s on 4 vCPUs (Intel Xeon)."]}}